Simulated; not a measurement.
{"formula": "KBiGeO4", "space_group": "P2_1/m", "property": "relaxed structure and formation energy", "method": {"name": "r²SCAN", "program": "dft", "known_error": "On oxides and halides in our tests, it missed measured formation enthalpies by 0.07 eV per atom and volumes by 1% on average. Its competing phases and elements may have used any of our builds. Put on one zero, their energies agreed within 0.13 meV per atom in nine of ten, but about one magnetic run in fifty ended in another state."}, "notes": ["A learned potential took the relaxation's first steps, and DFT finished it. No distortion of lower symmetry was looked for, except any that an order of spins or orbitals brings, so the crystal may be unstable against one.", "The values with spin–orbit coupling rest on a further run, with no atom moved. All the others leave it out. In our tests on four compounds of Pb, formation energies lay 0.12 eV per atom below measured enthalpies on average without the coupling, and 0.03 below with it.", "The hull is built from a list of measured and predicted phases of these elements, in the same method. Most of those were relaxed by a learned potential and then loosely by DFT, which in a few left the potential's cell as it was.", "Without spin–orbit coupling, which lowers free atoms of Tl, Pb, Bi and Po, the cohesive energy is too high.", "A label such as O1 counts that element's sites, in the structure's order.", "Our list of phases has no other structure of this formula, so none was compared.", "With spin–orbit coupling a gap in r²SCAN is usually too narrow, so it needn't be nearer the real one than the gap without."], "values": {"formation_energy_eV_per_atom": -1.668, "energy_above_hull_meV_per_atom": 41, "cohesive_energy_eV_per_atom": 4.29, "band_gap_eV": 3.49, "gap_is_direct": false, "least_direct_gap_eV": 3.5, "density_g_per_cm3": 5.11, "volume_Å3_per_atom": 17.87, "magnetic_order": "none", "formation_energy_with_spin_orbit_eV_per_atom": -1.607, "band_gap_with_spin_orbit_eV": 3.23, "least_direct_gap_with_spin_orbit_eV": 3.24, "dimensions_of_bonding": 3, "is_polar": false, "nearest_neighbours_Å": {"Ge–O": 1.73, "Bi–O": 2.14, "K–O": 2.63}, "neighbours": {"K": "8 O at 2.63 to 3.16 Å", "Bi": "4 O (1 at 2.14, 2 at 2.17 and 1 at 2.47 Å) [BiO₄, all to one side, with angles of 71, 87, 91 and 130°]", "Ge": "4 O (1 at 1.73, 2 at 1.76 and 1 at 1.80 Å) [GeO₄ tetrahedron, angles 100 to 117°]", "O1": "1 Ge at 1.73 Å, 1 Bi at 2.47 Å and 3 K (1 at 2.63 and 2 at 3.16 Å)", "O2": "1 Ge at 1.80 Å, 1 Bi at 2.14 Å (Ge–O–Bi 99°) and 1 K at 2.74 Å", "O3": "1 Ge at 1.76 Å, 1 Bi at 2.17 Å (Ge–O–Bi 116°) and 2 K at 2.94 and 3.01 Å"}, "shortest_distances_of_other_pairs_Å": {"Bi–Ge": 3.0, "K–Ge": 3.48, "K–Bi": 3.62, "K–K": 3.96, "Bi–Bi": 3.97}, "lowest_mixture_of_other_formulas": [{"formula": "K2GeO3", "space_group": "Cmce", "share_of_atoms": 0.429, "formation_energy_eV_per_atom": -1.932, "structure_is_by_analogy": true}, {"formula": "Bi4Ge3O12", "space_group": "I-43d", "share_of_atoms": 0.424, "formation_energy_eV_per_atom": -1.602, "structure_is_from": "the Materials Project"}, {"formula": "Bi12GeO20", "space_group": "I23", "share_of_atoms": 0.147, "formation_energy_eV_per_atom": -1.363, "structure_is_from": "the Materials Project"}], "energy_above_that_mixture_meV_per_atom": 41}, "structure": {"cell": {"a": 6.196, "b": 5.922, "c": 7.451, "beta": 113.8}, "sites": [["K", "2e", 0.1866, 0.25, 0.4571], ["Bi", "2e", 0.295, 0.25, 1.0149], ["Ge", "2e", 0.7669, 0.25, 0.8033], ["O", "2e", 0.9615, 0.25, 0.6895], ["O", "2e", 0.9717, 0.25, 0.0558], ["O", "4f", 0.4186, 0.5128, 0.237]], "relaxed_in": "r²SCAN", "before_relaxation": {"source": "a calculated one from the Alexandria database", "space_group": "P2_1/m", "cell": {"a": 6.182, "b": 6.056, "c": 7.43, "beta": 110.49}, "sites": [["K", "2e", 0.1911, 0.25, 0.4512], ["Bi", "2e", 0.2871, 0.25, 0.9912], ["Ge", "2e", 0.7655, 0.25, 0.8203], ["O", "2e", 0.9538, 0.25, 0.6892], ["O", "2e", 0.9709, 0.25, 0.0637], ["O", "4f", 0.4222, 0.5173, 0.2117]]}}, "notes_on_the_results": {"notes": ["Through its 4 O, Bi shares an edge with 1 Ge, and corners with 2 Ge. Through its 4 O, Ge shares an edge with 1 Bi, and corners with 2 Bi. That count leaves out K.", "The formation energy is relative to bcc K, rhombohedral Bi, diamond Ge and O₂ molecules.", "No moments survive from a start with parallel spins.", "The band gap is indirect, from a point near k = (0.52, 0.27, −0.44) to a point near k = (0.5, 0.36, −0.01). The least direct gap lies at a point near k = (0.5, 0.35, −0.01). Here k is in the reciprocal axes of the conventional cell.", "Without spin–orbit coupling, a wide gap in r²SCAN of an oxide of Bi is typically within about 10% of the measured edge of absorption."]}, "run_times": {"relaxation_and_ground_state": ["The learned potential PET-MAD, first guess at the structure, which DFT may not use (14 atoms): 15 s on 4 vCPUs (Intel Xeon).", "r²SCAN single point, 3 runs (14 atoms): from 9 s (24 k-points) to 22 s (160 k-points) on 4 vCPUs (Intel Xeon), summing to 48 s.", "r²SCAN relaxation (14 atoms, 36 k-points, 8 steps): 39 s on 4 vCPUs (Intel Xeon).", "r²SCAN single point with band energies (14 atoms, 36 k-points, bands at 108 k-points): 16 s on 16 vCPUs (Intel Xeon).", "r²SCAN single point with band energies, 2 runs (14 atoms, 36 k-points, bands at 45 k-points): 31 to 36 s each on 4 vCPUs (Intel Xeon).", "r²SCAN+SOC single point with band energies, 2 runs (14 atoms, 24 k-points): 7 s (with a search for the band edges over many further k-points) and 15 s (bands at 15 k-points) on 16 vCPUs.", "Together these used 21 vCPU-minutes."]}}